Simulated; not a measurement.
{"formula": "CsF", "space_group": "Pm-3m", "property": "effective masses", "method": {"name": "r²SCAN without spin–orbit coupling or phonons, as the bare bands' conductivity masses, averaged over each edge's carriers at 300 K", "program": "The DFT code and BoltzTraP2 26.3.1", "known_error": "We have no test on bands as narrow as its holes', whose masses depend strongly on the functional, and whose real carriers often hop as small polarons, while in our tests the electrons' masses of 12 semiconductors were 8% off HSE06's."}, "notes": ["The distance to the next band is the least at one k-point, among the states within 0.1 eV of the edge.", "Spin–orbit coupling splits a degenerate valence top, and in our tests on nine cubic crystals made the holes' density-of-states mass 1.8 times lighter.", "The remaining notes are on the crystal's structure and ground state.", "A real form can lie above another if it is made at high pressure or temperature. DFT can also misrank two forms, as r²SCAN puts rutile above anatase, and hcp Co above bcc.", "The gap of a halide in r²SCAN is typically 25 to 35% too narrow, by our tests."], "values": {"electron_mass_mₑ": 0.62, "electron_density_of_states_mass_mₑ": 1.1, "effective_density_of_conduction_states_at_300_K_per_cm3": 3.1e+19, "conduction_bottom_at": "Γ", "distance_to_the_next_conduction_band_eV": 0.0, "hole_mass_mₑ": 5.2, "hole_density_of_states_mass_mₑ": 13, "effective_density_of_valence_states_at_300_K_per_cm3": 1.1e+21, "valence_top_at": "Γ", "distance_to_the_next_valence_band_eV": 0.0}, "structure": {"cell": {"a": 3.635}, "sites": [["Cs", "1a", 0, 0, 0], ["F", "1b", 0.5, 0.5, 0.5]], "relaxed_in": "r²SCAN", "starting_structure": "a calculated one from the Materials Project"}, "ground_state": {"method": "r²SCAN", "program": "dft", "energy_above_hull_meV_per_atom": 72, "magnetic_order": "none"}, "notes_on_the_results": {"notes": ["Two bands meet at the conduction bottom, to within 5 meV.", "Three bands meet at the valence top, to within 5 meV.", "The remaining notes are on the crystal's structure and ground state.", "The crystal lies 72 meV per atom above another structure of this formula, a measured one (COD 9008621) in space group Fm-3m."]}, "run_times": {"this_property": ["r²SCAN single point with band energies, 6 runs (2 atoms, 256 k-points): from 4 s (bands at 55 k-points) to 7 s (bands at 320 k-points) on 4 vCPUs (AMD EPYC), summing to 32 s.", "BoltzTraP2, band interpolation and Boltzmann transport (2 atoms, 5 bands, 414 irreducible k-points): 34 s on 4 vCPUs (AMD EPYC).", "Together these used 4.4 vCPU-minutes."]}}